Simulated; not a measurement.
{"material": "ZrGa₂ on 4H-SiC(000-1)", "family": "contacts to silicon carbide", "design": {"semiconductor": "4H-SiC", "face": "(000-1)", "contact": "ZrGa2"}, "name": "ZrGa₂ on 4H-SiC(000-1)", "semiconductor": "4H-SiC", "semiconductor_face": "(000-1)", "contact": "ZrGa2", "contact_structure": "relaxed from COD 1522709", "contact_space_group": "Cmmm", "spin": "none, so any magnetic order is left out", "terminating_element": null, "segregated_element": null, "method": "Periodic cells of alternating semiconductor and contact, each with two interfaces and its own orientation of the contact, which takes the strain. The learned potential PET-MAD chose each cell's endings and arrangement. Our DFT code then relaxed all but the semiconductor's middle in r²SCAN (PAW, 480 eV). A barrier joins r²SCAN's Fermi level to the bulk's HSE06 band edges through the electrostatic potential in that middle, with spin–orbit coupling in the valence edge. It is the named face's, and the interface energy is the mean of that face's and the opposite one's. The interface energy is against the bulk semiconductor and the strained contact, whose strain energy is the learned potential's, at the chemical potentials given, which are in the middle of any range that is left free, and against the pure element for any added atoms. That with no reservoir has each cell at the potentials that favour it least, of those that the two crystals allow. A relaxation has settled once its forces are under 0.12 eV/Å and the next step promises under 0.03 eV, or once they are under 0.35 eV/Å and two steps have gained under 0.03 eV.", "check_against_measurements": {"summary": "This method failed its comparison with measurements on such contacts. Against 8 published barriers of cleanly laid or reacted contacts on bare 6H-SiC, it was 0.39 eV off (root mean square), and 0.18 eV too high on average. Seven more, on oxygen-covered 3C-SiC, were 0.71 eV too low. Over all 15, the difference between two contacts was 0.51 eV off, which is worse than the 0.41 eV of predicting none, and had the right sign in only 12 of 23 pairs that differ by 0.2 eV or more. Most compounds, and interface energies, are unchecked. The calculated gaps are 0.11 to 0.14 eV under the measured ones in Hara's thesis (Kyoto University). So these values are this method's, and aren't known to be a real contact's.", "properties": {}}, "notes": ["with one cell, the barrier is that of the arrangement found, and another search could give a different one", "on this polar face the barrier is rough, as the potential's slope in the semiconductor's middle is followed in a straight line to the face", "every interface is clean and at 0 K; the search lets the outer 3 to 4 Å of each crystal mix, which for a reactive metal can take up most or all of the contact, as that may be only 11 Å thick", "the search is short and can miss the lowest arrangement, and the barriers have no image lowering or band bending", "the k-mesh is shifted to leave out the zone's centre, so states at a band's very edge aren't sampled; a negative barrier means that the Fermi level lies in the band, and its size is rough", "VASP supplied the band edges' small steps from the k-mesh to the true extrema, and the spin–orbit shift", "the search could add or remove outer atoms, so the element that meets the contact needn't be the one that usually ends this face"], "electron_barrier_eV": 1.48, "hole_barrier_eV": 1.65, "hse06_band_gap_eV": 3.14, "interface_energy_J_per_m2": 2.05, "interface_energy_with_no_reservoir_J_per_m2": 2.44, "values_are": "means over the cells", "cells_without_a_result": 0, "barrier_standard_error_eV": 0.27, "barrier_standard_error_is": "from the 0.27 eV by which such a contact's cells usually scatter", "chemical_potentials_against_the_elements_eV": {"Si": -0.36, "C": -0.36, "Zr": -0.93, "Ga": -0.46}, "cells": [{"contact_face": "(110)", "contact_strains_percent": [4.3, -1.4], "area_angstrom2": 57.4, "formula": "C63Ga26Si63Zr16", "electron_barrier_eV": 1.48, "hole_barrier_eV": 1.65, "interface_energy_J_per_m2": 2.05, "rough_electron_barrier_at_the_opposite_face_eV": 1.13, "k_mesh": [4, 4, 1], "largest_force_eV_per_angstrom": 0.117, "relaxation_settled": true, "thickest_mixed_layer_angstrom": 0.0, "contact_atoms": 42, "contact_atoms_over_3.6_angstrom_from_the_semiconductors": 29, "structure_from_the_learned_potential": {"lattice_angstrom": [[6.152, 5.327, 0.0], [-7.689, 2.664, 0.0], [-1.391, -0.18, 36.425]], "species": ["Ga", "Ga", "Ga", "Ga", "Ga", "Ga", "Zr", "Ga", "Zr", "Ga", "Zr", "Zr", "Si", "Si", "Si", "Si", "Si", "Si", "Si", "C", "C", "C", "C", "C", "C", "C", "Si", "Si", "Si", "Si", "Si", "Si", "Si", "C", "C", "C", "C", "C", "C", "C", "Si", "Si", "Si", "Si", "Si", "Si", "Si", "C", "C", "C", "C", "C", "C", "C", "Si", "Si", "Si", "Si", "Si", "Si", "Si", "C", "C", "C", "C", "C", "C", "C", "Si", "Si", "Si", "Si", "Si", "Si", "Si", "C", "C", "C", "C", "C", "C", "C", "Si", "Si", "Si", "Si", "Si", "Si", "Si", "C", "C", "C", "C", "C", "C", "C", "Si", "Si", "Si", "Si", "Si", "Si", "Si", "C", "C", "C", "C", "C", "C", "C", "Si", "Si", "Si", "Si", "Si", "Si", "Si", "C", "C", "C", "C", "C", "C", "C", "Si", "Si", "Si", "Si", "Si", "Si", "Si", "C", "C", "C", "C", "C", "C", "C", "Zr", "Zr", "Zr", "Ga", "Ga", "Zr", "Ga", "Ga", "Ga", "Ga", "Ga", "Ga", "Zr", "Zr", "Ga", "Ga", "Zr", "Zr", "Ga", "Ga", "Ga", "Ga", "Ga", "Ga", "Zr", "Zr", "Ga", "Ga", "Zr", "Zr"], "cartesian_positions_angstrom": [[0.2, 5.195, -15.289], [4.251, 4.061, -15.111], [1.393, 2.541, -14.657], [-2.231, 3.907, -14.642], [-5.111, 1.959, -14.093], [-1.173, 0.856, -13.69], [2.082, 4.821, -13.2], [-3.998, 5.228, -12.924], [-1.366, 6.081, -12.828], [-0.342, 3.34, -12.542], [-6.255, 3.714, -12.392], [-3.042, 2.683, -12.387], [3.047, 5.387, -10.477], [-3.099, 5.311, -10.459], [-1.585, 7.961, -10.43], [0.058, 5.312, -10.423], [1.547, 2.769, -10.362], [-4.672, 2.64, -10.31], [-1.441, 2.655, -10.268], [-1.532, 6.178, -9.858], [-6.194, 3.593, -9.809], [-3.066, 3.529, -9.812], [3.108, 3.594, -9.77], [-1.541, 0.87, -9.757], [1.525, 6.212, -9.701], [0.031, 3.595, -9.667], [-1.538, 6.206, -7.911], [-6.17, 3.572, -7.896], [3.09, 3.567, -7.877], [-3.073, 3.544, -7.886], [-1.542, 0.882, -7.867], [1.536, 6.211, -7.842], [0.012, 3.569, -7.81], [-4.615, 4.44, -7.282], [-0.015, 7.114, -7.278], [4.628, 4.435, -7.261], [-1.548, 4.447, -7.254], [-3.075, 1.778, -7.25], [-0.007, 1.779, -7.247], [1.555, 4.442, -7.222], [-0.001, 1.774, -5.349], [1.546, 4.442, -5.338], [-4.614, 4.439, -5.364], [4.62, 4.438, -5.357], [-3.074, 1.78, -5.351], [-1.542, 4.446, -5.351], [-0.005, 7.108, -5.364], [-6.151, 3.553, -4.728], [3.083, 3.549, -4.724], [-3.078, 3.554, -4.726], [-1.535, 6.218, -4.723], [-1.538, 0.886, -4.724], [-0.001, 3.554, -4.724], [1.536, 6.222, -4.725], [-6.152, 3.552, -2.832], [3.076, 3.552, -2.832], [-3.076, 3.552, -2.832], [-1.538, 6.215, -2.832], [-1.538, 0.888, -2.832], [0.0, 3.552, -2.832], [1.538, 6.215, -2.832], [-4.614, 2.664, -2.209], [-3.076, 5.327, -2.209], [-1.538, 2.664, -2.209], [0.0, 5.327, -2.209], [0.0, 0.0, -2.209], [1.538, 2.664, -2.209], [3.076, 5.327, -2.209], [-4.614, 2.664, -0.315], [-3.076, 5.327, -0.315], [-1.538, 2.664, -0.315], [0.0, 5.327, -0.315], [0.0, 0.0, -0.315], [1.538, 2.664, -0.315], [3.076, 5.327, -0.315], [-6.152, 3.552, 0.315], [3.076, 3.552, 0.315], [-3.076, 3.552, 0.315], [-1.538, 6.215, 0.315], [-1.538, 0.888, 0.315], [0.0, 3.552, 0.315], [1.538, 6.215, 0.315], [-6.152, 3.552, 2.203], [3.076, 3.552, 2.203], [-3.076, 3.552, 2.203], [-1.538, 6.215, 2.203], [-1.538, 0.888, 2.203], [0.0, 3.552, 2.203], [1.538, 6.215, 2.203], [0.0, 1.776, 2.826], [1.538, 4.44, 2.826], [-4.614, 4.44, 2.826], [4.614, 4.44, 2.826], [-3.076, 1.776, 2.826], [-1.538, 4.44, 2.826], [0.0, 7.103, 2.826], [-0.004, 1.779, 4.722], [1.535, 4.434, 4.721], [-4.611, 4.44, 4.72], [4.615, 4.444, 4.726], [-3.077, 1.773, 4.723], [-1.535, 4.439, 4.721], [-0.0, 7.101, 4.72], [-6.155, 3.554, 5.342], [3.077, 3.552, 5.351], [-3.07, 3.552, 5.351], [-1.536, 6.213, 5.356], [-1.54, 0.894, 5.364], [-0.003, 3.55, 5.366], [1.534, 6.205, 5.35], [-6.162, 3.556, 7.222], [-3.062, 3.554, 7.236], [1.534, 6.188, 7.236], [3.076, 3.559, 7.237], [-1.537, 6.205, 7.244], [-1.541, 0.898, 7.26], [-0.004, 3.549, 7.264], [-4.615, 2.652, 7.783], [-1.539, 7.983, 7.853], [-3.084, 5.33, 7.862], [1.545, 2.662, 7.861], [3.08, 5.328, 7.873], [-0.007, 5.316, 7.898], [-1.538, 2.674, 7.915], [-4.634, 2.65, 9.623], [-1.541, 7.923, 9.743], [-3.12, 5.32, 9.76], [1.612, 2.666, 9.766], [3.101, 5.35, 9.784], [-0.021, 5.301, 9.826], [-1.568, 2.724, 9.859], [-6.122, 3.51, 10.35], [1.535, 6.224, 10.39], [-3.164, 3.576, 10.418], [-1.494, 0.915, 10.407], [-1.589, 6.173, 10.44], [3.082, 3.598, 10.458], [0.063, 3.517, 10.5], [0.185, 1.61, 11.976], [-4.477, 2.634, 12.189], [1.41, 4.594, 12.328], [-0.75, 6.577, 12.418], [3.811, 5.984, 12.415], [-3.38, 5.689, 12.543], [-1.897, 2.977, 13.532], [2.096, 1.94, 13.798], [5.541, 5.299, 14.22], [1.741, 6.549, 14.436], [-1.058, 5.143, 14.701], [2.917, 4.053, 14.937], [-3.617, 3.755, 15.611], [0.087, 2.478, 15.591], [-2.392, 1.233, 16.27], [-6.194, 2.66, 16.027], [1.09, 5.488, 16.812], [-2.482, 6.786, 16.741], [2.446, 2.843, 17.232], [-1.443, 4.013, 17.43], [-4.198, 2.523, 18.068], [-0.174, 1.151, 18.053], [-0.692, 6.221, 18.87], [3.227, 5.0, 18.679], [-3.422, 4.912, 19.314], [0.667, 3.503, 19.368], [-1.984, 2.46, 19.845], [-5.865, 3.657, 20.086], [1.703, 6.538, 20.522], [5.364, 5.28, 20.516]]}, "structure_relaxed_in_r2scan": {"lattice_angstrom": [[6.152, 5.327, 0.0], [-7.689, 2.664, 0.0], [-1.346, -0.236, 36.463]], "species": ["Ga", "Ga", "Ga", "Ga", "Ga", "Ga", "Zr", "Ga", "Zr", "Ga", "Zr", "Zr", "Si", "Si", "Si", "Si", "Si", "Si", "Si", "C", "C", "C", "C", "C", "C", "C", "Si", "Si", "Si", "Si", "Si", "Si", "Si", "C", "C", "C", "C", "C", "C", "C", "Si", "Si", "Si", "Si", "Si", "Si", "Si", "C", "C", "C", "C", "C", "C", "C", "Si", "Si", "Si", "Si", "Si", "Si", "Si", "C", "C", "C", "C", "C", "C", "C", "Si", "Si", "Si", "Si", "Si", "Si", "Si", "C", "C", "C", "C", "C", "C", "C", "Si", "Si", "Si", "Si", "Si", "Si", "Si", "C", "C", "C", "C", "C", "C", "C", "Si", "Si", "Si", "Si", "Si", "Si", "Si", "C", "C", "C", "C", "C", "C", "C", "Si", "Si", "Si", "Si", "Si", "Si", "Si", "C", "C", "C", "C", "C", "C", "C", "Si", "Si", "Si", "Si", "Si", "Si", "Si", "C", "C", "C", "C", "C", "C", "C", "Zr", "Zr", "Zr", "Ga", "Ga", "Zr", "Ga", "Ga", "Ga", "Ga", "Ga", "Ga", "Zr", "Zr", "Ga", "Ga", "Zr", "Zr", "Ga", "Ga", "Ga", "Ga", "Ga", "Ga", "Zr", "Zr", "Ga", "Ga", "Zr", "Zr"], "cartesian_positions_angstrom": [[0.183, 5.286, -15.271], [4.194, 4.128, -15.189], [1.396, 2.593, -14.677], [-2.32, 3.965, -14.692], [-5.103, 2.106, -14.085], [-1.185, 0.952, -13.843], [2.15, 4.919, -13.248], [-4.073, 5.249, -12.893], [-1.457, 6.136, -12.925], [-0.318, 3.516, -12.656], [-6.393, 3.75, -12.401], [-2.97, 2.75, -12.396], [3.048, 5.372, -10.515], [-3.085, 5.293, -10.432], [-1.59, 7.92, -10.422], [0.026, 5.311, -10.43], [1.567, 2.77, -10.37], [-4.665, 2.616, -10.352], [-1.414, 2.641, -10.288], [-1.54, 6.159, -9.791], [-6.188, 3.576, -9.825], [-3.058, 3.511, -9.807], [3.118, 3.577, -9.761], [-1.538, 0.856, -9.756], [1.517, 6.196, -9.716], [0.044, 3.586, -9.671], [-1.538, 6.192, -7.876], [-6.166, 3.559, -7.9], [3.094, 3.554, -7.875], [-3.07, 3.528, -7.887], [-1.54, 0.866, -7.87], [1.532, 6.2, -7.854], [0.017, 3.56, -7.817], [-4.612, 4.427, -7.279], [-0.01, 7.106, -7.267], [4.627, 4.426, -7.243], [-1.544, 4.428, -7.242], [-3.075, 1.763, -7.25], [-0.004, 1.77, -7.248], [1.557, 4.434, -7.22], [0.0, 1.768, -5.351], [1.546, 4.436, -5.338], [-4.613, 4.432, -5.365], [4.619, 4.433, -5.348], [-3.074, 1.772, -5.353], [-1.542, 4.435, -5.346], [-0.004, 7.104, -5.359], [-6.15, 3.549, -4.726], [3.081, 3.543, -4.722], [-3.078, 3.547, -4.724], [-1.534, 6.211, -4.721], [-1.538, 0.883, -4.722], [0.0, 3.547, -4.722], [1.537, 6.215, -4.724], [-6.152, 3.552, -2.832], [3.076, 3.552, -2.832], [-3.076, 3.552, -2.832], [-1.538, 6.215, -2.832], [-1.538, 0.888, -2.832], [0.0, 3.552, -2.832], [1.538, 6.215, -2.832], [-4.614, 2.664, -2.209], [-3.076, 5.327, -2.209], [-1.538, 2.664, -2.209], [0.0, 5.327, -2.209], [0.0, 0.0, -2.209], [1.538, 2.664, -2.209], [3.076, 5.327, -2.209], [-4.614, 2.664, -0.315], [-3.076, 5.327, -0.315], [-1.538, 2.664, -0.315], [0.0, 5.327, -0.315], [0.0, 0.0, -0.315], [1.538, 2.664, -0.315], [3.076, 5.327, -0.315], [-6.152, 3.552, 0.315], [3.076, 3.552, 0.315], [-3.076, 3.552, 0.315], [-1.538, 6.215, 0.315], [-1.538, 0.888, 0.315], [0.0, 3.552, 0.315], [1.538, 6.215, 0.315], [-6.152, 3.552, 2.203], [3.076, 3.552, 2.203], [-3.076, 3.552, 2.203], [-1.538, 6.215, 2.203], [-1.538, 0.888, 2.203], [0.0, 3.552, 2.203], [1.538, 6.215, 2.203], [0.0, 1.776, 2.826], [1.538, 4.44, 2.826], [-4.614, 4.44, 2.826], [4.614, 4.44, 2.826], [-3.076, 1.776, 2.826], [-1.538, 4.44, 2.826], [0.0, 7.103, 2.826], [-0.003, 1.778, 4.721], [1.536, 4.434, 4.72], [-4.611, 4.439, 4.721], [4.615, 4.442, 4.725], [-3.076, 1.773, 4.724], [-1.535, 4.438, 4.72], [-0.001, 7.1, 4.72], [-6.155, 3.552, 5.341], [3.077, 3.551, 5.349], [-3.069, 3.551, 5.35], [-1.536, 6.212, 5.354], [-1.537, 0.893, 5.36], [-0.002, 3.55, 5.361], [1.534, 6.205, 5.348], [-6.159, 3.554, 7.223], [-3.063, 3.555, 7.239], [1.534, 6.192, 7.236], [3.081, 3.558, 7.237], [-1.537, 6.204, 7.244], [-1.54, 0.896, 7.256], [-0.004, 3.551, 7.259], [-4.615, 2.652, 7.792], [-1.54, 7.984, 7.852], [-3.08, 5.33, 7.865], [1.544, 2.664, 7.854], [3.083, 5.329, 7.866], [-0.006, 5.316, 7.894], [-1.535, 2.672, 7.909], [-4.628, 2.652, 9.633], [-1.539, 7.922, 9.737], [-3.109, 5.32, 9.767], [1.609, 2.673, 9.749], [3.089, 5.343, 9.771], [-0.009, 5.311, 9.823], [-1.574, 2.725, 9.849], [-6.125, 3.517, 10.345], [1.542, 6.225, 10.38], [-3.162, 3.574, 10.411], [-1.507, 0.909, 10.407], [-1.57, 6.188, 10.443], [3.082, 3.592, 10.445], [0.063, 3.521, 10.504], [0.185, 1.633, 11.939], [-4.465, 2.634, 12.206], [1.42, 4.609, 12.385], [-0.741, 6.512, 12.46], [3.801, 6.003, 12.408], [-3.394, 5.759, 12.558], [-1.972, 2.934, 13.602], [2.063, 1.91, 13.804], [5.57, 5.334, 14.194], [1.738, 6.59, 14.45], [-1.013, 5.075, 14.715], [2.894, 4.033, 14.924], [-3.666, 3.77, 15.617], [0.084, 2.464, 15.61], [-2.395, 1.25, 16.25], [-6.211, 2.647, 16.108], [1.133, 5.464, 16.8], [-2.544, 6.793, 16.691], [2.41, 2.788, 17.293], [-1.452, 4.045, 17.409], [-4.136, 2.54, 18.078], [-0.23, 1.173, 18.065], [-0.664, 6.3, 18.81], [3.236, 5.028, 18.705], [-3.363, 4.954, 19.35], [0.623, 3.537, 19.392], [-1.98, 2.458, 19.881], [-5.857, 3.698, 19.984], [1.668, 6.58, 20.528], [5.411, 5.28, 20.53]]}}], "notes_on_the_results": {"notes": ["the search could add or remove atoms at the chemical potentials given, as if from a reservoir, and the interface energy includes what that gained; had the two crystals been their only source, with pure elements left over, the same cells would give 2.44 J/m², or less if those elements reacted in turn"]}, "run_times": ["structure search with the learned potential PET-MAD (168 atoms): 786 s on 16 vCPUs (AMD EPYC).", "r²SCAN relaxation in our DFT code (168 atoms): 103 s on 16 vCPUs (AMD EPYC).", "r²SCAN single point in our DFT code (168 atoms): 665 s on 16 vCPUs (Intel Xeon)."]}